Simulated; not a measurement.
{"formula": "Tl3Pu2TiSe6", "space_group": "C2/m", "property": "electric field gradients and quadrupole couplings", "method": {"name": "r²SCAN+rVV10", "program": "dft", "known_error": "In our tests on 74 crystals, none a known magnet or with a U, 83 quadrupole couplings lay typically 10% from the measured ones, but small ones can be far off, and in four salts with nearly degenerate d orbitals Fe's Mössbauer splittings were mostly 1.6 to 3 times too large."}, "notes": ["The gradients are for atoms at rest. Vzz is the tensor's principal value of largest size. A coupling is the size of eQVzz/h, for the isotope's tabulated quadrupole moment Q (Stone, IAEA, INDC(NDS)-0833, 2021). A site's number counts its element's sites in the structure's order.", "Spin–orbit coupling is left out, which can move the gradients at and beside Tl and Pu. In our tests it moved some heavy elements' by next to nothing, and Bi's in Bi₂Se₃ by over half.", "We haven't compared a gradient at Tl1 and Tl2 with measurement, so the known error doesn't cover it.", "The remaining notes are on the crystal's structure and ground state.", "A partly filled 5f shell has several states in r²SCAN, and a calculation can end in one that is up to 0.1 eV per atom above the lowest, with another gap and another ranking of the magnetic orders.", "r²SCAN puts the filled 5f levels of plutonium too high and the empty ones too low, so the real gap may be much wider than r²SCAN's. The ground state leaves out spin–orbit coupling, which may narrow or close its gap.", "r²SCAN+rVV10 can choose the wrong magnetic order, or give one to a crystal that really has none."], "caution": "Some of these results are doubtful; see the notes after them.", "values": {"sites": {"Tl1": {"Vzz_1e21_V_per_m2": -8.67, "asymmetry": 0.72}, "Tl2": {"Vzz_1e21_V_per_m2": -7.19, "asymmetry": 0.11}, "Pu": {"Vzz_1e21_V_per_m2": null}, "Ti": {"Vzz_1e21_V_per_m2": 5.45, "asymmetry": 0.52, "Vzz_axis": "at 18° to its shortest bond (to Se)", "isotope": "49Ti", "quadrupole_coupling_size_MHz": 32.5, "highest_NQR_line_MHz": 6.78}, "Se1": {"Vzz_1e21_V_per_m2": 5.97, "asymmetry": 0.66}, "Se2": {"Vzz_1e21_V_per_m2": 5.44, "asymmetry": 0.68}}}, "structure": {"cell": {"a": 7.097, "b": 12.354, "c": 7.983, "beta": 107.57}, "sites": [["Tl", "2a", 0, 0, 0], ["Tl", "4g", 0, 0.326, 0], ["Pu", "4h", 0, 0.1646, 0.5], ["Ti", "2d", 0, 0.5, 0.5], ["Se", "4i", 0.2605, 0, 0.7105], ["Se", "8j", 0.2194, 0.3464, 0.6989]], "relaxed_in": "r²SCAN+rVV10", "starting_structure": "a calculated one from the Alexandria database"}, "ground_state": {"method": "r²SCAN+rVV10", "program": "dft", "energy_above_hull_meV_per_atom": 30, "magnetic_order": "antiferromagnetic"}, "notes_on_the_results": {"notes": ["In 10²¹ V/m², Vzz comes out as +11.8 (asymmetry 0.85) at Pu. That isn't given as a value, since the f shell may be partly filled, and this calculation can't be relied on for which of its orbitals are filled.", "The gradients are those of the magnetic state, whose order, uneven filling of the orbitals or slight distortion can give a site a gradient or an asymmetry that the structure's symmetry forbids. Where it makes a site's atoms differ, the largest is given. Vzz runs from +4.01 to +5.44 at Se2. An NQR line leaves out the hyperfine field of that order, which would split it.", "Where the asymmetry is near 1, Vzz's sign and axis say little.", "The remaining notes are on the crystal's structure and ground state.", "The ground state's moments on plutonium are the spins alone, without the orbital moments that spin–orbit coupling brings. The real moments on plutonium, and their order, may be quite different, or they may vanish.", "In its magnetic order, a distortion strains the crystal by up to 0.9% and shifts atoms by up to 0.02 Å, which is averaged out in the structure that is given.", "A further run with spin–orbit coupling ended with markedly other moments than the ground state's, which may or may not be the coupling's doing."]}, "run_times": {"this_property": ["r²SCAN+rVV10 single point with electric field gradients (24 atoms, 72 k-points, spin-polarised): 8.6 min on 16 vCPUs (Intel Xeon)."]}}